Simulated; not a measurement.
{"formula": "Al7BN8", "space_group": "Cm", "property": "point defect", "of": {"defect": "As on Al's site", "site": ["Al", "4b", 0.3422, 0.2446, 0.1726]}, "method": {"name": "DD-RSH-CAM supercell at one k-point, with the atoms relaxed from where r²SCAN left them after a search in PBEsol, and corrected for its size, with r²SCAN's changes of energy in a larger supercell of 240 atoms", "program": "VASP 6.6.1, with our DFT code for the band gap and the permittivities, and pydefect 0.10.1 for the correction", "known_error": "This sort of defect wasn't checked systematically, but donors' levels deeper than 0.1 eV were 0.4 eV from measured ones on average, and anion vacancies' 0.2 eV; those tests had no larger supercell and no relaxation in the hybrid. This method failed a later check on impurities of many sorts, though it would have passed without the cases in Ge. It missed 6 of 24 measured levels, and we allowed at most a fifth. With each missed one put at a band edge, it was off by 19% of the gap on average, and a guess of mid-gap by 28%. That leaves out 82 more, which it hadn't settled or hadn't been run for. Of the 17 in hosts other than Ge it missed 3, and was off by 14%, against that guess's 25%."}, "notes": ["Only the nearest neighbours are listed, so longer bonds may be left out. An element's sites are numbered in the order in which the structure lists them.", "The remaining notes are on the crystal's structure and ground state.", "The gap in r²SCAN is typically 20 to 30% too narrow, by our tests."], "caution": "Some of these results are doubtful; see the notes after them.", "values": {"host_band_gap_eV": 5.96, "stable_charges": null, "transition_levels": [{"charges": "+2/0", "above_valence_band_eV": 3.87, "below_conduction_band_eV": 2.09}, {"charges": "0/-2", "above_valence_band_eV": 4.84, "below_conduction_band_eV": 1.12}, {"charges": "-2/-4", "above_valence_band_eV": null, "below_conduction_band_eV": null}]}, "structure": {"cell": {"a": 9.765, "b": 6.091, "c": 7.182, "beta": 132.7}, "sites": [["Al", "2a", 0, 0, 0], ["Al", "2a", 0.0951, 0, 0.6771], ["Al", "2a", 0.5158, 0, 0.004], ["Al", "4b", 0.2637, 0.2519, 0.5113], ["Al", "4b", 0.3422, 0.2446, 0.1726], ["B", "2a", 0.5887, 0, 0.6741], ["N", "2a", 0.3235, 0, 0.0039], ["N", "2a", 0.4203, 0, 0.6709], ["N", "2a", 0.7938, 0, 0.9766], ["N", "2a", 0.9055, 0, 0.6749], ["N", "4b", 0.0727, 0.2707, 0.5221], ["N", "4b", 0.1504, 0.2458, 0.1743]], "relaxed_in": "r²SCAN", "starting_structure": "an ordered model of a disordered alloy, made by putting other elements into a structure from the Materials Project or the Crystallography Open Database and relaxing it with the learned potential PET-OMat"}, "ground_state": {"method": "r²SCAN", "program": "our DFT code", "energy_above_hull_meV_per_atom": 136, "magnetic_order": "none"}, "notes_on_the_results": {"notes": ["Charges from +2 to −4 were calculated, in a supercell of 96 atoms whose images lie 9.8 Å apart. There, at one mean-value k-point, away from Γ, VASP relaxed 99 defect structures with PBEsol, and then, with r²SCAN, the best at each charge that the defect held. A relaxation stops, often at its first step in the second functional, once it is predicted to gain under 4 meV more in the first or 8 meV in the second, and that gain is counted. One that runs out of steps may have up to 50 meV left. The size correction (after Kumagai and Oba) uses a static permittivity of 8.9 to 9.6 by axis. Each of three sites of Al had its own search through the charges. The numbers here are for the site Al5, on which the defect costs least in r²SCAN, to within 0.05 eV, at a charge of 0. Of the five sites that Al has, only three were calculated.", "VASP then relaxed the perfect cell and seven of the defect's structures in DD-RSH-CAM, on the same lattice. The perfect cell's atoms moved by up to 0.01 Å, which gained 0.01 eV, and the defect's structures were given the same moves beforehand. The valence-band top is the perfect cell's highest level, moved by r²SCAN's step from its k-point to the true top. The gap of 5.96 eV is DD-RSH-CAM's by our DFT code on r²SCAN's structure, plus the 0.01 eV by which relaxing widened it at the cell's k-point. DD-RSH-CAM's share of exact exchange falls from 100% at short range to 23% at long range, which is the inverse of the crystal's electronic permittivity, and is half way between at 0.3 Å.", "The study in r²SCAN has these doubts. At a charge of −4, but for the move of the conduction-band bottom to HSE06's, electrons are bound hardly more deeply than in the perfect crystal, if at all, and may lie on the host. So that charge isn't counted. Whether a charge more negative than −2 is stable isn't known, since that turns on an energy that this method can't give. The hybrid started only from its structures, so a level beside a charge of −4 isn't settled here either.", "With r²SCAN, VASP also relaxed the states that are stable or nearly so in a larger supercell, of 240 atoms whose images lie 14.4 Å apart, and corrected them likewise. That changed their energies by −0.06 eV at +2, −0.02 eV at +1, −0.03 eV at 0, −0.02 eV at −1, +0.07 eV at −2, −0.04 eV at −3 and −0.78 eV at −4. DD-RSH-CAM wasn't run in that cell, and its energies at those charges are given the same changes. A still larger cell might move a level by up to as much again, either way.", "As the Fermi level rises through the gap, the defect's charge seems to go from +2 to 0, then −2, then −4. (+2/0) lies 3.87 eV above the valence-band top and 2.09 eV below the conduction-band bottom. It takes more than one electron at once (negative U), and there the charge +1 lies 0.43 eV higher. (0/−2) lies 4.84 eV above the valence-band top and 1.12 eV below the conduction-band bottom. It takes more than one electron at once (negative U), and there the charge −1 lies 0.23 eV higher. (−2/−4) isn't settled, and came out 5.09 eV above the valence-band top and 0.88 eV below the conduction-band bottom. It takes more than one electron at once (negative U), and there the charge −3 lies 0.30 eV higher.", "Counting from the valence-band top, the study from r²SCAN's energies, in HSE06's gap of 5.1 eV, has (+2/0) at 3.16 eV; (0/−2) at 4.32 eV; (−2/−4) at 4.59 eV. That puts (+2/0) 1.93 eV, (0/−2) 0.76 eV and (−2/−4) 0.50 eV below HSE06's conduction-band bottom. Not all of that study's levels are settled.", "At a charge of +2, it has 4 N at 1.75 to 1.82 Å, where Al had 4 N at 1.85 to 1.93 Å. At a charge of 0, it has 4 N at 1.90 to 2.08 Å, where Al had 4 N at 1.85 to 1.93 Å, and lies 0.3 Å off the site. At a charge of −2, it has 3 N at 2.00 to 2.10 Å, where Al had 4 N at 1.85 to 1.93 Å (of which 1 N is now 2.94 Å away), and lies 0.5 Å off the site, and one N atom has moved 0.7 Å away from the defect's site. At a charge of −4, it has 2 N at 2.17 Å and 4 Al at 2.46 to 2.59 Å, where Al had 4 N at 1.85 to 1.93 Å (of which 2 N are now 2.82 to 2.95 Å away), and lies 0.7 Å off the site.", "The defect's own relaxation in DD-RSH-CAM gained 0.09 eV at +2, 0.02 eV at +1, 0.04 eV at 0, 0.04 eV at −1, 0.03 eV at −2, 0.02 eV at −3 and 0.03 eV at −4.", "The following capture's numbers are only for information, and aren't settled, since one of its two states isn't counted as stable. At a charge of 0 the defect can capture a hole from the valence-band top, which frees 3.44 eV. The atoms then move, by 1.8 amu^½ Å in mass-weighted distance, and give 1.11 eV to phonons, so the emission peaks at 2.32 eV. Of that relaxation, 0.24 eV is the correction for the cell's size, mostly for the ions' polarisation beyond it. The motion and its forces are only those within the cell. By the forces that set off that motion, the phonons' mean energy is 82 meV, and so the Huang–Rhys factor is 14. That makes the band 0.71 eV wide at half its height in the cold, and 0.74 eV at 300 K. The two states' parabolas cross 1.2 eV up, which is the classical barrier to capture without light. Any error in DD-RSH-CAM's gap passes into these energies. This capture is at the level (+1/0), 3.44 eV above the valence-band top and 2.53 eV below the conduction-band bottom. That isn't among the levels above, since the state at a charge of +1 misses being stable by 0.43 eV where it comes nearest. In that state, with one unpaired electron and 81% of the atoms' spin on two N and one As, it has 4 N at 1.84 to 2.02 Å, where Al had 4 N at 1.85 to 1.93 Å.", "The levels on the other sites are only for information, and are from r²SCAN's energies in the first supercell, counted from HSE06's valence-band top. On Al4 it costs 0.12 eV less in mid-gap, and has (+2/0) at 3.34 eV; (0/−1) at 4.44 eV; (−1/−2) at 4.67 eV. On Al3 it costs 0.47 eV more in mid-gap, and has (+2/0) at 3.07 eV; (0/−2) at 4.81 eV.", "This defect has no settled list of stable charges in HSE06 or DD-RSH-CAM, so the functionals aren't compared on those, or on whether it has donor or acceptor levels. Of the levels that can be compared, (+2/0) differs most: r²SCAN, HSE06 and DD-RSH-CAM put it 62%, 61% and 65% of the way up their gaps, and differ by 4% of the gap. Levels that aren't settled in HSE06 or DD-RSH-CAM are left out of this comparison, and the functionals may differ more on those. These results aren't independent: each hybrid starts from r²SCAN's structures and spins and tries no other charge, and r²SCAN takes HSE06's band edges.", "Across a series of dopants on Al's site in this crystal, r²SCAN, HSE06 and DD-RSH-CAM agree on the trend of the levels that all three give as values. Among 6 dopants, 19 pairs of those levels have the same charges and lie at least 5% of the gap apart in some functional, and all three put 19 of these pairs in the same order. That leaves out any level that one of them doesn't settle, on which they may agree less. On whether a dopant can turn positive, negative, both or neither anywhere in the gap, they agree for 6 of the 6 whose stable charges all three give."]}, "run_times": {"this_property": ["Our DFT code, r²SCAN DFPT permittivity and Born charges with their ground state (16 atoms, 4×4×4 k-mesh, further k-points of its own for the field's response): 8 s on 16 vCPUs (AMD EPYC).", "Our DFT code, RPA@r²SCAN dielectric matrix at one q-point with its ground state (16 atoms, 4 k-points, 655 empty bands, 150 eV screening cutoff): 11 s on 16 vCPUs (AMD EPYC).", "Our DFT code, DD-RSH-CAM single point (16 atoms, 32 k-points): 24 s on 16 vCPUs (AMD EPYC).", "Our DFT code, r²SCAN single point (16 atoms, 4×4×4 k-mesh): 10 s on 4 vCPUs (AMD EPYC).", "Our DFT code, HSE06 single point (16 atoms, 32 k-points): 18 s on 16 vCPUs (AMD EPYC).", "Our DFT code, r²SCAN single point with band energies (16 atoms, 108 k-points, bands at 4 k-points): 11 s on 4 vCPUs (AMD EPYC).", "Our DFT code, r²SCAN DFPT Γ-point phonons, permittivity and Born charges with their ground state (16 atoms, 4×4×4 k-mesh, further k-points of its own for the field's response): 24 s on 16 vCPUs (AMD EPYC).", "pydefect, finite-size charge corrections, 104 runs: 1 to 4 s each on 4 vCPUs, summing to 4.0 min.", "Its runs, timed or not, include those on the perfect crystal, and the semilocal search for the defect's structures."]}}